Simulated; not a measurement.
{"formula": "C13H12AgN3S2", "space_group": "P-1", "property": "Bader charges", "method": {"name": "r²SCAN+rVV10, with Bader's analysis of the density", "program": "our DFT code", "known_error": "In our tests on over 100 crystals, our DFT code's and VASP's mean charges of an element differed by 0.01 e in the median, and by about 0.3 e at most, in perchlorates, where our DFT code's match a calculation with all the electrons."}, "notes": ["Sites are numbered by element in the order of the structure's list, and are given only where an element's atoms differ by 0.05 e or more.", "A Bader charge is not an oxidation state: in a salt it's usually smaller, and in an alloy it also counts how the atoms share the space.", "Our own script averages the atoms' charges, and gives any maximum of the density on a bond between two like atoms of a non-metal or metalloid to those atoms.", "The remaining notes are on the crystal's structure and ground state.", "r²SCAN+rVV10 puts Cu's and Ag's filled d levels too high, so such a compound's gap is typically 0.6 to 1.1 eV too narrow, and can close."], "caution": "The crystal's structure or ground state is in some doubt; see the notes after the results.", "values": {"mean_charges_e": {"Ag": 0.52, "C": 0.18, "N": -1.33, "H": 0.09, "S": 0.05}, "charges_of_unlike_sites_e": {"C1": -0.02, "C2": 0.55, "C3": 0.52, "C4": -0.01, "C5": 0.55, "C6": 0.52, "C7": -0.03, "C8": -0.1, "C9": -0.03, "C10": -0.03, "C11": -0.01, "C12": 0.53, "C13": -0.1, "S1": 0.01, "S2": 0.08}, "mean_basin_volumes_Å3": {"Ag": 21.3, "C": 9.9, "N": 16.8, "H": 6.1, "S": 26.1}}, "structure": {"cell": {"a": 7.679, "b": 8.263, "c": 11.807, "alpha": 81.99, "beta": 75.19, "gamma": 65.49}, "sites": [["Ag", "2i", 0.2287, 0.3313, 0.2231], ["C", "2i", 0.0592, 0.2886, 0.8894], ["C", "2i", 0.081, 0.7429, 0.5637], ["C", "2i", 0.0567, 0.7849, 0.8792], ["C", "2i", 0.1018, 0.7581, 0.0755], ["C", "2i", 0.1536, 0.2969, 0.9725], ["C", "2i", 0.1572, 0.4427, 0.5756], ["C", "2i", 0.1593, 0.7967, 0.9566], ["C", "2i", 0.2114, 0.7612, 0.1627], ["C", "2i", 0.2232, 0.7277, 0.4613], ["C", "2i", 0.302, 0.4152, 0.4739], ["C", "2i", 0.3353, 0.5611, 0.4138], ["C", "2i", 0.3691, 0.993, 0.6883], ["C", "2i", 0.4863, 0.5401, 0.3022], ["N", "2i", 0.0466, 0.6038, 0.6206], ["N", "2i", 0.0962, 0.263, 0.0869], ["N", "2i", 0.2423, 0.9984, 0.6475], ["H", "2i", -0.008, 0.8716, 0.6018], ["H", "2i", 0.1141, 0.7969, 0.249], ["H", "2i", 0.1126, 0.3169, 0.798], ["H", "2i", 0.127, 0.3306, 0.6211], ["H", "2i", 0.0972, 0.8173, 0.7866], ["H", "2i", 0.2495, 0.844, 0.4211], ["H", "2i", 0.2856, 0.8522, 0.1339], ["H", "2i", 0.279, 0.3339, 0.9472], ["H", "2i", 0.2809, 0.8381, 0.9242], ["H", "2i", 0.3876, 0.2813, 0.4429], ["H", "2i", 0.3897, 0.5883, 0.698], ["H", "2i", 0.5384, 0.6474, 0.2871], ["S", "2i", 0.4001, 0.5358, 0.1719], ["S", "2i", 0.4586, 1.0075, 0.2523]], "relaxed_in": "r²SCAN+rVV10", "starting_structure": "a measured one from the Crystallography Open Database"}, "ground_state": {"method": "r²SCAN+rVV10", "program": "our DFT code", "energy_above_hull_meV_per_atom": 231, "magnetic_order": "none"}, "notes_on_the_results": {"notes": ["The remaining notes are on the crystal's structure and ground state.", "The crystal's relaxation moved far from the starting structure.", "Its volume ends 9% smaller than in the measured structure from which it began. The calculation leaves out thermal and zero-point expansion."]}, "run_times": {"this_property": ["Our DFT code, r²SCAN+rVV10 single point with Bader charges (62 atoms, 75 k-points): 50 s on 16 vCPUs (AMD EPYC)."]}}